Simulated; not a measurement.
{"formula": "CaNi2", "space_group": "Fd-3m", "property": "magnetic moments under pressure", "method": {"name": "r²SCAN, from cells of slightly less and more volume with the shape and atoms relaxed, at 0 K", "program": "dft", "known_error": "In our tests of r²SCAN on three strongly magnetic metals, the net moment's fall with pressure was within 12% of the measured one in two of them, but three times too small in YFe₂, and in 29 crystals whose d ln m/d ln V was 1 or more, another meta-GGA found no magnetic order in half, and typically differed by a factor of two in the rest."}, "caution": "The crystal's structure or ground state is in some doubt; see the notes after the results.", "structure": {"origin_choice": 2, "cell": {"a": 7.12}, "sites": [["Ca", "8a", 0.125, 0.125, 0.125], ["Ni", "16d", 0.5, 0.5, 0.5]], "relaxed_in": "r²SCAN", "starting_structure": "a calculated one from the Materials Project"}, "values": {"log_moment_slope_with_log_volume": 4.3, "hydrostatic_bulk_modulus_GPa": 99.9}, "ground_state": {"method": "r²SCAN", "program": "dft", "energy_above_hull_meV_per_atom": 0, "magnetic_order": "ferromagnetic", "kind_of_order_is_decided_in_this_method": false}, "notes_on_the_results": {"notes": ["With 2% less and more volume (steps of 0.02 in ln V), and the shape and atoms relaxed, in the same magnetic order, the pressure changes by +2.09 and −1.91 GPa, which is a bulk modulus of 99.9 GPa.", "The integral of the spin density's size, which is 0.20 μB per atom, changes by −8.80% when squeezed and by +8.39% when stretched, so d ln m/d ln V is 4.30. The net moment changes by −0.035 and +0.033 μB per formula unit.", "The remaining notes are on the crystal's structure and ground state.", "The magnetic order is undecided, since the lowest states are too close to rank with confidence. DFT often gives a metal weak moments that the real one lacks, so this one's may not be real."]}, "run_times": {"this_property": ["r²SCAN relaxation in a fixed cell, 3 runs (6 atoms, 1,024 k-points, spin-polarised, 1 step): 6 to 7 s each on 16 vCPUs (AMD EPYC), summing to 19 s."]}}